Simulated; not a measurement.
{"formula": "CoNi2PtN", "space_group": "P4/mmm", "property": "relaxed structure and formation energy", "method": {"name": "r²SCAN", "program": "dft", "known_error": "On magnetic metals in our tests, it missed measured formation enthalpies by 0.08 eV per atom and volumes by 2% on average. Its competing phases and elements may have used any of our builds. Put on one zero, their energies agreed within 0.13 meV per atom in nine of ten, but about one magnetic run in fifty ended in another state."}, "notes": ["A learned potential took the relaxation's first steps, and DFT finished it. No distortion of lower symmetry was looked for, except any that an order of spins or orbitals brings, so the crystal may be unstable against one.", "The values with spin–orbit coupling rest on a further run, with no atom moved and the spins started along c. All the others leave it out.", "The hull is built from a list of measured and predicted phases of these elements, in the same method. Most of those were relaxed by a learned potential and then loosely by DFT, which in a few left the potential's cell as it was.", "In our tests the cohesive energies of 22 transition metals missed by 0.4 eV per atom on average, and a compound carries its elements' errors in proportion.", "The states at the Fermi level are averaged over about 0.1 eV.", "Our list of phases has no other structure of this formula, so none was compared.", "r²SCAN can give a metal moments that are too large, or that the real one lacks, and can choose the wrong order."], "values": {"formation_energy_eV_per_atom": -0.033, "energy_above_hull_meV_per_atom": 53, "cohesive_energy_eV_per_atom": 4.93, "band_gap_eV": 0.0, "states_at_fermi_level_per_eV_per_atom": 0.8, "unenhanced_sommerfeld_coefficient_mJ_per_K2_per_mol_of_atoms": 1.89, "density_g_per_cm3": 11.82, "volume_Å3_per_atom": 10.83, "magnetic_order": "ferromagnetic", "kind_of_order_is_decided_in_this_method": true, "net_moment_μB_per_formula_unit": 3.27, "formation_energy_with_spin_orbit_eV_per_atom": -0.024, "band_gap_with_spin_orbit_eV": 0.0, "states_at_fermi_level_with_spin_orbit_per_eV_per_atom": 0.83, "dimensions_of_bonding": 3, "is_polar": false, "nearest_neighbours_Å": {"Co–N": 1.86, "Ni–N": 1.91, "Ni–Pt": 2.67}, "neighbours": {"Co": "2 N at 1.86 Å (180° apart), 8 Ni at 2.67 Å and 4 Pt at 2.69 Å", "Ni": "2 N at 1.91 Å (180° apart), 4 Co at 2.67 Å, 4 Pt at 2.67 Å and 4 Ni at 2.69 Å", "Pt": "8 Ni at 2.67 Å and 4 Co at 2.69 Å [cuboctahedron]", "N": "2 Co at 1.86 Å and 4 Ni at 1.91 Å [NCo₂Ni₄ octahedron]"}, "shortest_distances_of_other_pairs_Å": {"Co–Co": 3.73, "Pt–Pt": 3.73}, "lowest_mixture_of_other_formulas": [{"formula": "Ni3Pt", "space_group": "Pm-3m", "share_of_atoms": 0.4, "formation_energy_eV_per_atom": -0.09, "structure_is_from": "the Materials Project"}, {"formula": "Co2NiPt", "space_group": "Cmcm", "share_of_atoms": 0.4, "formation_energy_eV_per_atom": -0.117, "structure_is_from": "our own calculations"}, {"formula": "N2", "space_group": "Pa-3", "share_of_atoms": 0.2, "formation_energy_eV_per_atom": -0.016, "structure_is_from": "the Materials Project"}], "energy_above_that_mixture_meV_per_atom": 53}, "structure": {"cell": {"a": 3.81, "c": 3.73}, "sites": [["Co", "1a", 0, 0, 0], ["Ni", "2e", 0, 0.5, 0.5], ["Pt", "1c", 0.5, 0.5, 0], ["N", "1b", 0, 0, 0.5]], "relaxed_in": "r²SCAN", "before_relaxation": {"source": "a calculated one from the Alexandria database", "space_group": "P4/mmm", "cell": {"a": 3.829, "c": 3.76}, "sites": [["Co", "1a", 0, 0, 0], ["Ni", "2e", 0, 0.5, 0.5], ["Pt", "1c", 0.5, 0.5, 0], ["N", "1b", 0, 0, 0.5]]}}, "notes_on_the_results": {"notes": ["The formation energy is relative to ferromagnetic fcc Co (lower in r²SCAN than its usual form), ferromagnetic fcc Ni, fcc Pt and N₂ molecules."]}, "run_times": {"relaxation_and_ground_state": ["The learned potential PET-OMat, first guess at the structure, which DFT may not use (5 atoms): 8 s on 4 vCPUs (AMD EPYC).", "r²SCAN single point, 12 runs: from 8 s (5 atoms, 800 k-points, light settings) to 54 s (10 atoms, 432 k-points, spin-polarised, light settings) on 4 vCPUs (Intel Xeon), summing to 6.3 min.", "r²SCAN single point, 3 runs (spin-polarised): from 10 s (10 atoms, 800 k-points) to 47 s (20 atoms, 392 k-points) on 16 vCPUs (AMD EPYC), summing to 81 s.", "r²SCAN relaxation (5 atoms, 686 k-points, spin-polarised, 6 steps): 39 s on 4 vCPUs (Intel Xeon).", "r²SCAN relaxation, 3 runs (spin-polarised): from 12 s (10 atoms, 392 k-points, 5 steps) to 35 s (20 atoms, 196 k-points, 5 steps) on 16 vCPUs (AMD EPYC), summing to 72 s.", "r²SCAN single point with band energies (5 atoms, 1,568 k-points, bands at 354 k-points, spin-polarised): 6 s on 16 vCPUs (AMD EPYC).", "r²SCAN single point with density of states (5 atoms, 432 k-points, 3,456-point k-mesh for the density of states, spin-polarised): 57 s on 4 vCPUs (Intel Xeon).", "r²SCAN+SOC single point with density of states (5 atoms, 432 k-points, 3,456-point k-mesh for the density of states): 41 s on 16 vCPUs (Intel Xeon).", "Together these used 85 vCPU-minutes."]}}